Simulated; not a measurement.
{"series": "Wurtzites with 1 C on anion sites and 1 O on anion sites, in a cell of 48 formula units, stress-free", "what_changes": "the host", "about": "These values are gathered from the members' own records, and the series may have further members that aren't given here. A pair of members is compared in the methods that have both. The methods disagree on it if two put it in opposite orders, each by more than any stated margin, and it's otherwise too close to tell if one is within that margin. Signs are counted likewise. A percentage is null where the mean size is within the margin. Agreement between methods doesn't show that they're right.", "quantities": [{"quantity": "the rock salt phase's energy over the wurtzite phase's, in meV per formula unit", "methods_and_checks": ["DFT, from structures that the learned potential PET-MAD proposed. Each semilocal functional has its own relaxations, and any other method is a single point on those of r²SCAN+rVV10. Rock salt's cations are always quasi-random. The nearest checks against measurements follow, for r²SCAN+rVV10. The dopant's share past which rock salt is lower than wurtzite, against where it first appears in films: 33% off on 4 values (mark 25%). This missed our marks. It's 49% against 35 to 40% in AlScN, 37% against 58% in ZnMgO, and 19% against 30% in AlCrN."], "members": [{"member": "AlN", "r²SCAN+rVV10": 296.6, "r²SCAN": 338.1, "PBEsol": 204.3, "LDA": 189.7, "HSE06": 286.9}, {"member": "Al0.75Sc0.25N", "r²SCAN+rVV10": 167.2, "r²SCAN": 211.0, "PBEsol": 83.5, "LDA": 63.1, "HSE06": 170.4}, {"member": "Al0.67Sc0.33N", "r²SCAN+rVV10": 108.6, "r²SCAN": 153.4, "PBEsol": 32.8, "LDA": 10.3, "HSE06": 116.5}], "agreement": {"margin": 2.0, "all methods": {"on_each_member's_sign": {"agree": 3, "disagree": 0}, "on_each_pair's_order": {"agree": 3, "disagree": 0}}, "r²SCAN against r²SCAN+rVV10": {"on_each_member's_sign": {"agree": 3, "disagree": 0}, "on_each_pair's_order": {"agree": 3, "disagree": 0}, "mean_difference": 43.4, "mean_absolute_difference_as_percent_of_the_mean_size": 22.7, "mean_absolute_difference_in_changes_between_members_as_percent_of_their_mean_size": 1.8}, "PBEsol against r²SCAN+rVV10": {"on_each_member's_sign": {"agree": 3, "disagree": 0}, "on_each_pair's_order": {"agree": 3, "disagree": 0}, "mean_difference": -83.9, "mean_absolute_difference_as_percent_of_the_mean_size": 44.0, "mean_absolute_difference_in_changes_between_members_as_percent_of_their_mean_size": 8.8}, "LDA against r²SCAN+rVV10": {"on_each_member's_sign": {"agree": 3, "disagree": 0}, "on_each_pair's_order": {"agree": 3, "disagree": 0}, "mean_difference": -103.0, "mean_absolute_difference_as_percent_of_the_mean_size": 54.0, "mean_absolute_difference_in_changes_between_members_as_percent_of_their_mean_size": 4.6}, "HSE06 against r²SCAN+rVV10": {"on_each_member's_sign": {"agree": 3, "disagree": 0}, "on_each_pair's_order": {"agree": 3, "disagree": 0}, "mean_difference": 0.467, "mean_absolute_difference_as_percent_of_the_mean_size": 3.6, "mean_absolute_difference_in_changes_between_members_as_percent_of_their_mean_size": 9.4}}}, {"quantity": "the wurtzite phase's gap, in eV", "methods_and_checks": ["DFT, from structures that the learned potential PET-MAD proposed. Each semilocal functional has its own relaxations, and any other method is a single point on those of r²SCAN+rVV10. The gap counts a defect's level. The nearest checks against measurements follow. The HSE06 gap, against AlScN, AlBN, AlYN and ZnMgO films: 12% off on 13 values (mark 10%); the changes are 39% off; 7 of 8 go the right way. This missed our marks."], "members": [{"member": "AlN", "r²SCAN+rVV10": 4.35, "r²SCAN": 4.37, "PBEsol": 3.64, "LDA": 3.9, "HSE06": 5.06}, {"member": "Al0.75Sc0.25N", "r²SCAN+rVV10": 3.04, "r²SCAN": 3.07, "PBEsol": 2.62, "LDA": 2.56, "HSE06": 3.88}, {"member": "Al0.67Sc0.33N", "r²SCAN+rVV10": 2.92, "r²SCAN": 2.95, "PBEsol": 2.49, "LDA": 2.42, "HSE06": 3.76}], "agreement": {"margin": 0.03, "all methods": {"on_each_member's_sign": {"agree": 3, "disagree": 0}, "on_each_pair's_order": {"agree": 3, "disagree": 0}}, "r²SCAN against r²SCAN+rVV10": {"on_each_member's_sign": {"agree": 3, "disagree": 0}, "on_each_pair's_order": {"agree": 3, "disagree": 0}, "mean_difference": 0.0267, "mean_absolute_difference_as_percent_of_the_mean_size": 0.8, "mean_absolute_difference_in_changes_between_members_as_percent_of_their_mean_size": 0.7}, "PBEsol against r²SCAN+rVV10": {"on_each_member's_sign": {"agree": 3, "disagree": 0}, "on_each_pair's_order": {"agree": 3, "disagree": 0}, "mean_difference": -0.52, "mean_absolute_difference_as_percent_of_the_mean_size": 15.1, "mean_absolute_difference_in_changes_between_members_as_percent_of_their_mean_size": 20.3}, "LDA against r²SCAN+rVV10": {"on_each_member's_sign": {"agree": 3, "disagree": 0}, "on_each_pair's_order": {"agree": 3, "disagree": 0}, "mean_difference": -0.477, "mean_absolute_difference_as_percent_of_the_mean_size": 13.9, "mean_absolute_difference_in_changes_between_members_as_percent_of_their_mean_size": 3.5}, "HSE06 against r²SCAN+rVV10": {"on_each_member's_sign": {"agree": 3, "disagree": 0}, "on_each_pair's_order": {"agree": 3, "disagree": 0}, "mean_difference": 0.797, "mean_absolute_difference_as_percent_of_the_mean_size": 23.2, "mean_absolute_difference_in_changes_between_members_as_percent_of_their_mean_size": 9.1}}}, {"quantity": "the barrier to uniform reversal by the layered hexagonal structure, in meV per formula unit", "methods_and_checks": ["DFT, from structures that the learned potential PET-MAD proposed. Each semilocal functional has its own relaxations, and any other method is a single point on those of r²SCAN+rVV10. A barrier is its top over the starting state, so it leaves out the larger climb from any lower structure on the way. Barriers have no measured values. The nearest checks against measurements follow, for r²SCAN+rVV10. The steepest slope of a uniform reversal's energy against its polarisation, in stress-free cells, against alloy films' coercive fields: 4.0 times as large on 9 values (mark 50%). This missed our marks. In clamped AlScN it's 6 times. Films switch by nuclei and moving walls. That slope's relative changes, against those of coercive fields: the changes are 39% off; 12 of 14 go the right way. This met our marks."], "members": [{"member": "AlN", "r²SCAN+rVV10": 213.9, "r²SCAN": 222.9, "PBEsol": 182.4, "LDA": 181.3, "HSE06": 212.1}, {"member": "Al0.75Sc0.25N", "r²SCAN+rVV10": 115.4, "r²SCAN": 124.7, "PBEsol": 83.1, "LDA": 77.7, "HSE06": 113.3}, {"member": "Al0.67Sc0.33N", "r²SCAN+rVV10": 82.9, "r²SCAN": 92.2, "PBEsol": 52.7, "LDA": 46.1, "HSE06": 81.5}], "agreement": {"margin": 2.0, "all methods": {"on_each_member's_sign": {"agree": 3, "disagree": 0}, "on_each_pair's_order": {"agree": 3, "disagree": 0}}, "r²SCAN against r²SCAN+rVV10": {"on_each_member's_sign": {"agree": 3, "disagree": 0}, "on_each_pair's_order": {"agree": 3, "disagree": 0}, "mean_difference": 9.2, "mean_absolute_difference_as_percent_of_the_mean_size": 6.7, "mean_absolute_difference_in_changes_between_members_as_percent_of_their_mean_size": 0.2}, "PBEsol against r²SCAN+rVV10": {"on_each_member's_sign": {"agree": 3, "disagree": 0}, "on_each_pair's_order": {"agree": 3, "disagree": 0}, "mean_difference": -31.3, "mean_absolute_difference_as_percent_of_the_mean_size": 22.8, "mean_absolute_difference_in_changes_between_members_as_percent_of_their_mean_size": 1.6}, "LDA against r²SCAN+rVV10": {"on_each_member's_sign": {"agree": 3, "disagree": 0}, "on_each_pair's_order": {"agree": 3, "disagree": 0}, "mean_difference": -35.7, "mean_absolute_difference_as_percent_of_the_mean_size": 26.0, "mean_absolute_difference_in_changes_between_members_as_percent_of_their_mean_size": 3.9}, "HSE06 against r²SCAN+rVV10": {"on_each_member's_sign": {"agree": 3, "disagree": 0}, "on_each_pair's_order": {"agree": 3, "disagree": 0}, "mean_difference": -1.77, "mean_absolute_difference_as_percent_of_the_mean_size": 1.3, "mean_absolute_difference_in_changes_between_members_as_percent_of_their_mean_size": 0.5}}}, {"quantity": "the barrier on the lowest free path found, in meV per formula unit", "methods_and_checks": ["DFT, from structures that the learned potential PET-MAD proposed. Each semilocal functional has its own relaxations, and any other method is a single point on those of r²SCAN+rVV10. A barrier is its top over the starting state, so it leaves out the larger climb from any lower structure on the way. On a free path the rows of atoms needn't reverse in step, so its barrier depends on the cell's size. The main method is r²SCAN+rVV10. The other methods have only the saddle that is highest in the main one. Barriers have no measured values. The nearest checks against measurements follow, for r²SCAN+rVV10. The steepest slope of a uniform reversal's energy against its polarisation, in stress-free cells, against alloy films' coercive fields: 4.0 times as large on 9 values (mark 50%). This missed our marks. In clamped AlScN it's 6 times. Films switch by nuclei and moving walls. That slope's relative changes, against those of coercive fields: the changes are 39% off; 12 of 14 go the right way. This met our marks."], "members": [{"member": "AlN", "r²SCAN+rVV10": 79.7, "r²SCAN": 76.4, "PBEsol": 78.1, "LDA": 81.0, "HSE06": 77.1}, {"member": "Al0.75Sc0.25N", "r²SCAN+rVV10": 69.0, "r²SCAN": 66.9, "PBEsol": 64.7, "LDA": 66.5, "HSE06": 65.7}, {"member": "Al0.67Sc0.33N", "r²SCAN+rVV10": 65.7, "r²SCAN": 63.7, "HSE06": 62.5}]}, {"quantity": "the polarisation that reverses by the layered hexagonal structure, in μC/cm²", "methods_and_checks": ["DFT, from structures that the learned potential PET-MAD proposed. Each semilocal functional has its own relaxations, and any other method is a single point on those of r²SCAN+rVV10. The nearest checks against measurements follow, for r²SCAN+rVV10. The polarisation, against the remanent one of AlScN, AlBN, AlYN, AlGdN, GaScN and ZnMgO films: 7% off on 15 values (mark 10%); the changes are 37% off; 6 of 6 go the right way. This met our marks."], "members": [{"member": "AlN", "r²SCAN+rVV10": 129.7, "r²SCAN": 129.4, "PBEsol": 128.6, "LDA": 130.7}, {"member": "Al0.75Sc0.25N", "r²SCAN+rVV10": 113.0, "r²SCAN": 113.5, "PBEsol": 111.4, "LDA": 112.3}, {"member": "Al0.67Sc0.33N", "r²SCAN+rVV10": 107.1, "r²SCAN": 108.0, "PBEsol": 104.8, "LDA": 104.7}], "agreement": {"margin": 0.3, "all methods": {"on_each_member's_sign": {"agree": 3, "disagree": 0}, "on_each_pair's_order": {"agree": 3, "disagree": 0}}, "r²SCAN against r²SCAN+rVV10": {"on_each_member's_sign": {"agree": 3, "disagree": 0}, "on_each_pair's_order": {"agree": 3, "disagree": 0}, "mean_difference": 0.367, "mean_absolute_difference_as_percent_of_the_mean_size": 0.5, "mean_absolute_difference_in_changes_between_members_as_percent_of_their_mean_size": 5.3}, "PBEsol against r²SCAN+rVV10": {"on_each_member's_sign": {"agree": 3, "disagree": 0}, "on_each_pair's_order": {"agree": 3, "disagree": 0}, "mean_difference": -1.67, "mean_absolute_difference_as_percent_of_the_mean_size": 1.4, "mean_absolute_difference_in_changes_between_members_as_percent_of_their_mean_size": 5.3}, "LDA against r²SCAN+rVV10": {"on_each_member's_sign": {"agree": 3, "disagree": 0}, "on_each_pair's_order": {"agree": 3, "disagree": 0}, "mean_difference": -0.7, "mean_absolute_difference_as_percent_of_the_mean_size": 1.2, "mean_absolute_difference_in_changes_between_members_as_percent_of_their_mean_size": 15.0}}}]}